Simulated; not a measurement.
{"formula": "Cs2TiBr4", "space_group": "I4/mmm", "property": "effective masses", "method": {"name": "r²SCAN+U+rVV10 without spin–orbit coupling or phonons, as the bare bands' conductivity masses, averaged over each edge's carriers at 300 K", "program": "The DFT code and BoltzTraP2 26.3.1"}, "notes": ["A carrier's mass is the harmonic mean over directions.", "The distance to the next band is the least at one k-point, among the states within 0.1 eV of the edge.", "The masses are averaged over magnetic domains.", "The moments are held in their order, which a real crystal may have lost at 300 K. Another order, even of nearly the same energy, can halve or double a heavy mass.", "Values are capped at 50 mₑ. A heavier mass is only rough, and the interpolation's noise can make it far too light.", "These masses can depend strongly on the U, and with the same U two codes differed by a quarter in one of our tests. Real carriers in such a crystal may hop as small polarons, which are left out.", "The remaining notes are on the crystal's structure and ground state.", "In our tests on five chlorides and bromides, the gap in r²SCAN with a U was up to 1.5 eV too narrow.", "r²SCAN+U+rVV10 can choose the wrong magnetic order, or give one to a crystal that really has none."], "caution": "Some of these results are doubtful; see the notes after them.", "values": {"electron_mass_mₑ": 5.0, "electron_masses_by_direction_mₑ": {"in the ab plane": 4.6, "along c": 6.0}, "electron_density_of_states_mass_mₑ": 3.6, "effective_density_of_conduction_states_at_300_K_per_cm3": 1.7e+20, "distance_to_the_next_conduction_band_of_its_spin_eV": 0.71, "hole_mass_mₑ": 6.2, "hole_masses_by_direction_mₑ": {"in the ab plane": 4.2, "along c": "over 50"}, "hole_density_of_states_mass_mₑ": 7.0, "effective_density_of_valence_states_at_300_K_per_cm3": 4.7e+20, "distance_to_the_next_valence_band_of_its_spin_eV": 0.0}, "structure": {"cell": {"a": 5.399, "c": 17.618}, "sites": [["Cs", "4e", 0, 0, 0.3579], ["Ti", "2a", 0, 0, 0], ["Br", "4c", 0, 0.5, 0], ["Br", "4e", 0, 0, 0.1547]], "relaxed_in": "r²SCAN+U+rVV10 (U = 1.4 eV on Ti)", "starting_structure": "a calculated one from the Alexandria database"}, "ground_state": {"method": "r²SCAN+U+rVV10", "program": "dft", "energy_above_hull_meV_per_atom": 17, "magnetic_order": "antiferromagnetic"}, "notes_on_the_results": {"notes": ["Holes: 4.19 mₑ in the ab plane and 95 along c, with a harmonic mean of 6.15. Their density-of-states mass, with all bands and valleys, is 7.05 mₑ. At the edge's own wavevector, the next band of its spin lies 0.10 eV lower. Among the states within 0.1 eV of the edge, that vertical distance falls to zero.", "The magnetic cell is twice as large as the crystal's primitive cell. That folds the bands, so the next band can be the same one, brought from another wavevector."], "on_the_method": {"known_error": "We have no test on magnets or on bands as narrow as its electrons' and holes', whose masses depend strongly on the functional and the U, and whose real carriers often hop as small polarons."}}, "run_times": {"this_property": ["r²SCAN+U+rVV10 single point with band energies, 6 runs (14 atoms, 72 k-points, spin-polarised): from 24 s (bands at 39 k-points) to 1.8 min (bands at 320 k-points) on 16 vCPUs (Intel Xeon), summing to 5.9 min.", "BoltzTraP2, band interpolation and Boltzmann transport (14 atoms, 6 bands, 311 irreducible k-points): 3 s on 4 vCPUs (Intel Xeon).", "Together these used 95 vCPU-minutes."]}}